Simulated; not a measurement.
{"series": "Adatoms on Mg(0001)", "what_changes": "the adatom", "about": "These values are gathered from the members' own records, and the series may have further members that aren't given here. A pair of members is compared in the methods that have both. The methods disagree on it if two put it in opposite orders, each by more than any stated margin, and it's otherwise too close to tell if one is within that margin. Signs are counted likewise. A percentage is null where the mean size is within the margin. Agreement between methods doesn't show that they're right.", "quantities": [{"quantity": "barrier for hopping, in the easiest direction, in eV", "methods_and_checks": ["Plane-wave PAW in the DFT code. Sites and paths were searched on a learned potential that was corrected to each member's first method, and were converged in every semilocal one, while any hybrid's values are single points. A barrier for hopping is the highest saddle on the lowest route that was found from the adatom's lowest site to a copy of it, less that site's energy. On flat faces, mostly of metals, r²SCAN+rVV10's barriers have a median error of 26% against 87 measurements, which misses our mark of 20%."], "members": [{"member": "H", "r²SCAN+rVV10": 0.211, "PBEsol": 0.181, "RPBE": 0.157}, {"member": "O", "r²SCAN+rVV10": 0.898, "PBEsol": 0.794, "RPBE": 0.758}, {"member": "F", "r²SCAN+rVV10": 0.291, "PBEsol": 0.224, "RPBE": 0.174}, {"member": "Na", "note": "Its own record lists a doubt.", "r²SCAN+rVV10": 0.006, "PBEsol": 0.006, "RPBE": 0.007}, {"member": "Mg", "r²SCAN+rVV10": 0.021, "PBEsol": 0.015, "RPBE": 0.016}, {"member": "Al", "r²SCAN+rVV10": 0.02, "PBEsol": 0.016, "RPBE": 0.009}, {"member": "Si", "r²SCAN+rVV10": 0.126, "PBEsol": 0.154, "RPBE": 0.145}, {"member": "P", "r²SCAN+rVV10": 0.215, "PBEsol": 0.212, "RPBE": 0.177}, {"member": "S", "r²SCAN+rVV10": 0.281, "PBEsol": 0.249, "RPBE": 0.278}, {"member": "Cl", "r²SCAN+rVV10": 0.178, "PBEsol": 0.137, "RPBE": 0.102}, {"member": "Ti", "r²SCAN+rVV10": 0.056, "PBEsol": 0.04, "RPBE": 0.046}, {"member": "V", "r²SCAN+rVV10": 0.043, "PBEsol": 0.044, "RPBE": 0.034}, {"member": "Cr", "r²SCAN+rVV10": 0.003, "PBEsol": 0.013, "RPBE": 0.001}, {"member": "Mn", "r²SCAN+rVV10": 0.015, "PBEsol": 0.025, "RPBE": 0.011}, {"member": "Fe", "r²SCAN+rVV10": 0.022, "PBEsol": 0.061, "RPBE": 0.028}, {"member": "Co", "note": "Its own record lists a doubt, and the adatom is only metastable on the surface.", "r²SCAN+rVV10": 0.053, "PBEsol": 0.091, "RPBE": 0.041}, {"member": "Ni", "note": "Its own record lists a doubt, and the adatom is only metastable on the surface. A rearranged structure has an adsorption energy of -4.27 eV in r²SCAN+rVV10.", "r²SCAN+rVV10": 0.078, "PBEsol": 0.103, "RPBE": 0.064}, {"member": "Cu", "note": "Its own record lists a doubt, and the adatom is only metastable on the surface. A rearranged structure has an adsorption energy of -3.47 eV in r²SCAN+rVV10.", "r²SCAN+rVV10": 0.017, "PBEsol": 0.01, "RPBE": 0.028}, {"member": "Zn", "r²SCAN+rVV10": 0.047, "PBEsol": 0.035, "RPBE": 0.04}, {"member": "Ga", "r²SCAN+rVV10": 0.023, "PBEsol": 0.006, "RPBE": 0.007}, {"member": "Ge", "r²SCAN+rVV10": 0.085, "PBEsol": 0.109, "RPBE": 0.091}, {"member": "Y", "r²SCAN+rVV10": 0.131, "PBEsol": 0.103, "RPBE": 0.077}, {"member": "Zr", "r²SCAN+rVV10": 0.088, "PBEsol": 0.143, "RPBE": 0.088}, {"member": "Nb", "r²SCAN+rVV10": 0.044, "PBEsol": 0.028, "RPBE": 0.044}, {"member": "Mo", "r²SCAN+rVV10": 0.019, "PBEsol": 0.054, "RPBE": 0.033}, {"member": "Ru", "note": "Its own record lists a doubt, and the adatom is only metastable on the surface. A rearranged structure has an adsorption energy of -4.47 eV in r²SCAN+rVV10.", "r²SCAN+rVV10": 0.134, "RPBE": 0.133}, {"member": "Rh", "r²SCAN+rVV10": 0.198, "PBEsol": 0.189, "RPBE": 0.199}, {"member": "Pd", "r²SCAN+rVV10": 0.08, "PBEsol": 0.112, "RPBE": 0.065}, {"member": "Ag", "r²SCAN+rVV10": 0.025, "PBEsol": 0.015, "RPBE": 0.035}, {"member": "In", "r²SCAN+rVV10": 0.017, "PBEsol": 0.006, "RPBE": 0.007}, {"member": "Sn", "r²SCAN+rVV10": 0.044, "PBEsol": 0.058, "RPBE": 0.048}, {"member": "Sb", "r²SCAN+rVV10": 0.116, "PBEsol": 0.122, "RPBE": 0.101}, {"member": "Hf", "note": "Its own record lists a doubt.", "r²SCAN+rVV10": 0.066, "PBEsol": 0.126, "RPBE": 0.071}, {"member": "Ta", "r²SCAN+rVV10": 0.056, "PBEsol": 0.057, "RPBE": 0.051}, {"member": "W", "note": "Its own record lists a doubt, and the adatom is only metastable on the surface.", "r²SCAN+rVV10": 0.055, "PBEsol": 0.052, "RPBE": 0.07}, {"member": "Re", "note": "Its own record lists a doubt, and the adatom is only metastable on the surface. A rearranged structure has an adsorption energy of -4.20 eV in r²SCAN+rVV10.", "r²SCAN+rVV10": 0.108, "PBEsol": 0.039, "RPBE": 0.116}, {"member": "Pt", "note": "Its own record lists a doubt, and the adatom is only metastable on the surface. A rearranged structure has an adsorption energy of -7.46 eV in r²SCAN+rVV10.", "r²SCAN+rVV10": 0.198, "PBEsol": 0.221}, {"member": "Au", "r²SCAN+rVV10": 0.039, "PBEsol": 0.021, "RPBE": 0.049}, {"member": "Pb", "r²SCAN+rVV10": 0.03, "PBEsol": 0.038, "RPBE": 0.028}, {"member": "Bi", "r²SCAN+rVV10": 0.088, "PBEsol": 0.097, "RPBE": 0.08}], "agreement": {"margin": 0.02, "all methods": {"on_each_member's_sign": {"agree": 30, "disagree": 0, "too_close_to_tell": 10}, "on_each_pair's_order": {"agree": 519, "disagree": 23, "too_close_to_tell": 237}}, "PBEsol against r²SCAN+rVV10": {"on_each_member's_sign": {"agree": 29, "disagree": 0, "too_close_to_tell": 10}, "on_each_pair's_order": {"agree": 518, "disagree": 14, "too_close_to_tell": 209}, "mean_difference": -0.00218, "mean_absolute_difference_as_percent_of_the_mean_size": 22.5, "mean_absolute_difference_in_changes_between_members_as_percent_of_their_mean_size": 30.0}, "RPBE against r²SCAN+rVV10": {"on_each_member's_sign": {"agree": 30, "disagree": 0, "too_close_to_tell": 9}, "on_each_pair's_order": {"agree": 532, "disagree": 4, "too_close_to_tell": 205}, "mean_difference": -0.0133, "mean_absolute_difference_as_percent_of_the_mean_size": 18.3, "mean_absolute_difference_in_changes_between_members_as_percent_of_their_mean_size": 25.5}}}, {"quantity": "adsorption energy, in eV", "methods_and_checks": ["Plane-wave PAW in the DFT code. Sites and paths were searched on a learned potential that was corrected to each member's first method, and were converged in every semilocal one, while any hybrid's values are single points. An adsorption energy is from the clean slab and the free atom, and is negative where the atom binds. Against 26 measured adsorption energies of metal atoms, nearly all on metals, r²SCAN+rVV10's median error is 26% (0.53 eV; always guessing the measured median gives 15%), and it binds too strongly in 21. That misses our mark of 10%."], "members": [{"member": "H", "r²SCAN+rVV10": -2.466, "PBEsol": -2.424, "RPBE": -2.251}, {"member": "N", "note": "Its own record lists a doubt, and the adatom is only metastable on the surface. A rearranged structure has an adsorption energy of -6.08 eV in r²SCAN+rVV10.", "r²SCAN+rVV10": -5.574, "PBEsol": -6.162, "RPBE": -5.418}, {"member": "O", "r²SCAN+rVV10": -7.482, "PBEsol": -7.794, "RPBE": -6.947}, {"member": "F", "r²SCAN+rVV10": -5.974, "PBEsol": -6.137, "RPBE": -5.571}, {"member": "Na", "note": "Its own record lists a doubt.", "r²SCAN+rVV10": -1.415, "PBEsol": -1.361, "RPBE": -1.173}, {"member": "Mg", "r²SCAN+rVV10": -0.839, "PBEsol": -0.819, "RPBE": -0.511}, {"member": "Al", "r²SCAN+rVV10": -2.151, "PBEsol": -2.298, "RPBE": -1.862}, {"member": "Si", "r²SCAN+rVV10": -3.315, "PBEsol": -3.606, "RPBE": -3.066}, {"member": "P", "r²SCAN+rVV10": -3.831, "PBEsol": -4.131, "RPBE": -3.539}, {"member": "S", "r²SCAN+rVV10": -5.397, "PBEsol": -5.516, "RPBE": -4.926}, {"member": "Cl", "r²SCAN+rVV10": -4.247, "PBEsol": -4.271, "RPBE": -3.798}, {"member": "Ti", "r²SCAN+rVV10": -2.122, "PBEsol": -2.535, "RPBE": -2.014}, {"member": "V", "r²SCAN+rVV10": -2.04, "PBEsol": -2.432, "RPBE": -1.962}, {"member": "Cr", "r²SCAN+rVV10": -1.595, "PBEsol": -1.73, "RPBE": -1.367}, {"member": "Mn", "r²SCAN+rVV10": -1.472, "PBEsol": -1.751, "RPBE": -1.245}, {"member": "Fe", "r²SCAN+rVV10": -2.179, "PBEsol": -2.505, "RPBE": -1.872}, {"member": "Co", "note": "Its own record lists a doubt, and the adatom is only metastable on the surface.", "r²SCAN+rVV10": -2.533, "PBEsol": -2.951, "RPBE": -2.143}, {"member": "Ni", "note": "Its own record lists a doubt, and the adatom is only metastable on the surface. A rearranged structure has an adsorption energy of -4.27 eV in r²SCAN+rVV10.", "r²SCAN+rVV10": -2.881, "PBEsol": -3.712, "RPBE": -2.836}, {"member": "Cu", "note": "Its own record lists a doubt, and the adatom is only metastable on the surface. A rearranged structure has an adsorption energy of -3.47 eV in r²SCAN+rVV10.", "r²SCAN+rVV10": -2.733, "PBEsol": -2.779, "RPBE": -2.206}, {"member": "Zn", "r²SCAN+rVV10": -0.616, "PBEsol": -0.63, "RPBE": -0.192}, {"member": "Ga", "r²SCAN+rVV10": -2.079, "PBEsol": -2.208, "RPBE": -1.72}, {"member": "Ge", "r²SCAN+rVV10": -3.178, "PBEsol": -3.413, "RPBE": -2.789}, {"member": "Y", "r²SCAN+rVV10": -2.461, "PBEsol": -2.735, "RPBE": -2.094}, {"member": "Zr", "r²SCAN+rVV10": -2.674, "PBEsol": -3.252, "RPBE": -2.538}, {"member": "Nb", "r²SCAN+rVV10": -2.622, "PBEsol": -2.988, "RPBE": -2.418}, {"member": "Mo", "r²SCAN+rVV10": -1.769, "PBEsol": -2.081, "RPBE": -1.545}, {"member": "Ru", "note": "Its own record lists a doubt, and the adatom is only metastable on the surface. A rearranged structure has an adsorption energy of -4.47 eV in r²SCAN+rVV10.", "r²SCAN+rVV10": -3.277, "PBEsol": -4.184, "RPBE": -3.094}, {"member": "Rh", "r²SCAN+rVV10": -4.187, "PBEsol": -5.109, "RPBE": -4.023}, {"member": "Pd", "r²SCAN+rVV10": -4.058, "PBEsol": -4.147, "RPBE": -3.282}, {"member": "Ag", "r²SCAN+rVV10": -2.388, "PBEsol": -2.446, "RPBE": -1.82}, {"member": "In", "r²SCAN+rVV10": -2.053, "PBEsol": -2.136, "RPBE": -1.653}, {"member": "Sn", "r²SCAN+rVV10": -2.952, "PBEsol": -3.143, "RPBE": -2.524}, {"member": "Sb", "r²SCAN+rVV10": -3.093, "PBEsol": -3.363, "RPBE": -2.701}, {"member": "Hf", "note": "Its own record lists a doubt.", "r²SCAN+rVV10": -2.542, "PBEsol": -2.96, "RPBE": -2.183}, {"member": "Ta", "r²SCAN+rVV10": -2.828, "PBEsol": -3.308, "RPBE": -2.496}, {"member": "W", "note": "Its own record lists a doubt, and the adatom is only metastable on the surface.", "r²SCAN+rVV10": -2.396, "PBEsol": -2.781, "RPBE": -2.169}, {"member": "Re", "note": "Its own record lists a doubt, and the adatom is only metastable on the surface. A rearranged structure has an adsorption energy of -4.20 eV in r²SCAN+rVV10.", "r²SCAN+rVV10": -2.338, "PBEsol": -2.857, "RPBE": -1.98}, {"member": "Os", "note": "Its own record lists a doubt, and the adatom is only metastable on the surface. A rearranged structure has an adsorption energy of -7.15 eV in r²SCAN+rVV10.", "r²SCAN+rVV10": -3.862, "PBEsol": -4.715, "RPBE": -3.575}, {"member": "Ir", "note": "Its own record lists a doubt, and the adatom is only metastable on the surface. A rearranged structure has an adsorption energy of -7.83 eV in r²SCAN+rVV10.", "r²SCAN+rVV10": -5.227, "PBEsol": -6.077, "RPBE": -4.896}, {"member": "Pt", "note": "Its own record lists a doubt, and the adatom is only metastable on the surface. A rearranged structure has an adsorption energy of -7.46 eV in r²SCAN+rVV10.", "r²SCAN+rVV10": -5.821, "PBEsol": -6.133, "RPBE": -5.13}, {"member": "Au", "r²SCAN+rVV10": -3.706, "PBEsol": -3.706, "RPBE": -2.965}, {"member": "Pb", "r²SCAN+rVV10": -2.755, "PBEsol": -2.99, "RPBE": -2.378}, {"member": "Bi", "r²SCAN+rVV10": -2.754, "PBEsol": -3.113, "RPBE": -2.453}], "agreement": {"margin": 0.02, "all methods": {"on_each_member's_sign": {"agree": 43, "disagree": 0}, "on_each_pair's_order": {"agree": 840, "disagree": 52, "too_close_to_tell": 11}}, "PBEsol against r²SCAN+rVV10": {"on_each_member's_sign": {"agree": 43, "disagree": 0}, "on_each_pair's_order": {"agree": 852, "disagree": 39, "too_close_to_tell": 12}, "mean_difference": -0.314, "mean_absolute_difference_as_percent_of_the_mean_size": 10.4, "mean_absolute_difference_in_changes_between_members_as_percent_of_their_mean_size": 18.9}, "RPBE against r²SCAN+rVV10": {"on_each_member's_sign": {"agree": 43, "disagree": 0}, "on_each_pair's_order": {"agree": 862, "disagree": 32, "too_close_to_tell": 9}, "mean_difference": 0.339, "mean_absolute_difference_as_percent_of_the_mean_size": 11.0, "mean_absolute_difference_in_changes_between_members_as_percent_of_their_mean_size": 11.7}}}, {"quantity": "barrier for exchange with a surface atom, in eV", "methods_and_checks": ["Plane-wave PAW in the DFT code. Sites and paths were searched on a learned potential that was corrected to each member's first method, and were converged in every semilocal one, while any hybrid's values are single points. In an exchange the adatom takes a surface atom's place, and that atom becomes the adatom. On flat faces, mostly of metals, r²SCAN+rVV10's barriers have a median error of 26% against 87 measurements, which misses our mark of 20%."], "members": [{"member": "Al", "PBEsol": 0.485, "RPBE": 0.463}, {"member": "Si", "r²SCAN+rVV10": 0.311, "PBEsol": 0.231, "RPBE": 0.253}, {"member": "Co", "note": "Its own record lists a doubt, and the adatom is only metastable on the surface.", "r²SCAN+rVV10": 0.664, "PBEsol": 0.191, "RPBE": 0.406}, {"member": "Zn", "r²SCAN+rVV10": 0.561, "PBEsol": 0.504, "RPBE": 0.553}, {"member": "Ga", "r²SCAN+rVV10": 0.526, "PBEsol": 0.46, "RPBE": 0.543}, {"member": "Ge", "r²SCAN+rVV10": 0.43, "PBEsol": 0.364, "RPBE": 0.429}, {"member": "Mo", "PBEsol": 0.153}, {"member": "Ru", "note": "Its own record lists a doubt, and the adatom is only metastable on the surface. A rearranged structure has an adsorption energy of -4.47 eV in r²SCAN+rVV10.", "r²SCAN+rVV10": 0.172, "PBEsol": 0.045, "RPBE": 0.099}, {"member": "W", "note": "Its own record lists a doubt, and the adatom is only metastable on the surface.", "PBEsol": 0.042}, {"member": "Re", "note": "Its own record lists a doubt, and the adatom is only metastable on the surface. A rearranged structure has an adsorption energy of -4.20 eV in r²SCAN+rVV10.", "r²SCAN+rVV10": 0.099, "PBEsol": 0.04, "RPBE": 0.089}, {"member": "Os", "note": "Its own record lists a doubt, and the adatom is only metastable on the surface. A rearranged structure has an adsorption energy of -7.15 eV in r²SCAN+rVV10.", "r²SCAN+rVV10": 0.08, "PBEsol": 0.024, "RPBE": 0.068}, {"member": "Ir", "note": "Its own record lists a doubt, and the adatom is only metastable on the surface. A rearranged structure has an adsorption energy of -7.83 eV in r²SCAN+rVV10.", "r²SCAN+rVV10": 0.097, "PBEsol": 0.067, "RPBE": 0.118}, {"member": "Pt", "note": "Its own record lists a doubt, and the adatom is only metastable on the surface. A rearranged structure has an adsorption energy of -7.46 eV in r²SCAN+rVV10.", "r²SCAN+rVV10": 0.237, "PBEsol": 0.175, "RPBE": 0.256}, {"member": "Au", "r²SCAN+rVV10": 0.569, "PBEsol": 0.459, "RPBE": 0.555}], "agreement": {"margin": 0.02, "all methods": {"on_each_member's_sign": {"agree": 12, "disagree": 0}, "on_each_pair's_order": {"agree": 48, "disagree": 8, "too_close_to_tell": 10}}, "RPBE against PBEsol": {"on_each_member's_sign": {"agree": 12, "disagree": 0}, "on_each_pair's_order": {"agree": 54, "disagree": 3, "too_close_to_tell": 9}, "mean_difference": 0.0656, "mean_absolute_difference_as_percent_of_the_mean_size": 27.3, "mean_absolute_difference_in_changes_between_members_as_percent_of_their_mean_size": 25.5}, "r²SCAN+rVV10 against PBEsol": {"on_each_member's_sign": {"agree": 11, "disagree": 0}, "on_each_pair's_order": {"agree": 42, "disagree": 6, "too_close_to_tell": 7}, "mean_difference": 0.108, "mean_absolute_difference_as_percent_of_the_mean_size": 46.3, "mean_absolute_difference_in_changes_between_members_as_percent_of_their_mean_size": 45.3}}}]}